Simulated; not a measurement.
{"formula": "K3AgCd2F9", "space_group": "P-3m1", "property": "relaxed structure and formation energy", "method": {"name": "r²SCAN", "program": "dft", "known_error": "On oxides and halides in our tests, it missed measured formation enthalpies by 0.07 eV per atom and volumes by 1% on average. Its competing phases and elements may have used any of our builds. Put on one zero, their energies agreed within 0.13 meV per atom in nine of ten, but about one magnetic run in fifty ended in another state."}, "notes": ["A learned potential took the relaxation's first steps, and DFT finished it. No distortion of lower symmetry was looked for, except any that an order of spins or orbitals brings, so the crystal may be unstable against one.", "The hull is built from a list of measured and predicted phases of these elements, in the same method. Most of those were relaxed by a learned potential and then loosely by DFT, which in a few left the potential's cell as it was.", "In our tests the cohesive energies of 22 transition metals missed by 0.4 eV per atom on average, and a compound carries its elements' errors in proportion.", "The states at the Fermi level are averaged over about 0.1 eV.", "A label such as K1 counts that element's sites, in the structure's order.", "The formation energy is relative to bcc K, fcc Ag, hcp Cd and F₂ molecules.", "Our list of phases has no other structure of this formula, so none was compared.", "Without a U, r²SCAN can turn an insulating oxide or halide with moments into a metal.", "r²SCAN can give a metal moments that are too large, or that the real one lacks, and can choose the wrong order."], "caution": "Some of these results are doubtful; see the notes after them.", "structure": {"cell": {"a": 6.175, "c": 7.588}, "sites": [["K", "1a", 0, 0, 0], ["K", "2d", "1/3", "2/3", 0.3474], ["Ag", "1b", 0, 0, 0.5], ["Cd", "2d", "1/3", "2/3", 0.8342], ["F", "3e", 0.5, 0, 0], ["F", "6i", 0.1685, 0.8315, 0.6641]], "relaxed_in": "r²SCAN", "before_relaxation": {"source": "a calculated one from the Alexandria database", "space_group": "P-3m1", "cell": {"a": 6.29, "c": 7.726}, "sites": [["K", "1a", 0, 0, 0], ["K", "2d", "1/3", "2/3", 0.3481], ["Ag", "1b", 0, 0, 0.5], ["Cd", "2d", "1/3", "2/3", 0.8345], ["F", "3e", 0.5, 0, 0], ["F", "6i", 0.1688, 0.8312, 0.6639]]}}, "values": {"formation_energy_eV_per_atom": -2.439, "energy_above_hull_meV_per_atom": 47, "cohesive_energy_eV_per_atom": 3.47, "band_gap_eV": 0.0, "states_at_fermi_level_per_eV_per_atom": 0.18, "unenhanced_sommerfeld_coefficient_mJ_per_K2_per_mol_of_atoms": 0.41, "density_g_per_cm3": 4.11, "volume_Å3_per_atom": 16.71, "magnetic_order": "ferromagnetic", "kind_of_order_is_decided_in_this_method": false, "net_moment_μB_per_formula_unit": 1.0, "dimensions_of_bonding": 3, "is_polar": false, "nearest_neighbours_Å": {"Cd–F": 2.18, "Ag–F": 2.19, "K–F": 2.98}, "neighbours": {"K1": "12 F (6 at 3.09 and 6 at 3.12 Å) [KF₁₂ cuboctahedron]", "K2": "12 F (3 at 2.98, 6 at 3.09 and 3 at 3.18 Å) [KF₁₂ cuboctahedron]", "Ag": "6 F at 2.19 Å [AgF₆ octahedron]", "Cd": "6 F at 2.18 Å [CdF₆ octahedron]", "F1": "2 Cd at 2.18 Å (180° apart) and 4 K (2 at 3.09 and 2 at 3.18 Å)", "F2": "1 Cd at 2.18 Å, 1 Ag at 2.19 Å (Cd–F–Ag 178°) and 4 K (1 at 2.98, 2 at 3.09 and 1 at 3.12 Å)"}, "shortest_distances_of_other_pairs_Å": {"K–Cd": 3.69, "K–Ag": 3.75}, "lowest_mixture_of_other_formulas": [{"formula": "KCdF3", "space_group": "Pnma", "share_of_atoms": 0.667, "formation_energy_eV_per_atom": -2.707, "structure_is_from": "the Materials Project"}, {"formula": "KAgF3", "space_group": "Pnma", "share_of_atoms": 0.333, "formation_energy_eV_per_atom": -2.045, "structure_is_from": "the Materials Project"}], "energy_above_that_mixture_meV_per_atom": 47}, "notes_on_the_results": {"notes": ["Through its 6 F, Ag shares corners with 6 Cd. Through its 6 F, Cd shares corners with 3 Ag and 3 Cd (Cd–F–Cd 180°). That count leaves out K.", "The magnetic order is undecided, since the lowest states are too close to rank with confidence.", "The Ag ions lie on a symmetry axis and, by a rough count from the net moment, may have their d level partly filled. Uniform strains that split it led to no clearly lower state, but no run started from a Jahn–Teller distortion that alternates from ion to ion. So r²SCAN could have missed a gap that needs such a distortion, or an order of the orbitals or charges.", "Its Fermi level lies about 0.2 eV below a gap of about 2.6 eV, with 1 hole between them for every 15 atoms."]}, "run_times": {"relaxation_and_ground_state": ["The learned potential PET-MAD, first guess at the structure, which DFT may not use (15 atoms): 16 s on 4 vCPUs (AMD EPYC).", "r²SCAN single point, 5 runs (15 atoms): from 17 s (135 k-points, light settings) to 40 s (144 k-points, spin-polarised, light settings) on 4 vCPUs (Intel Xeon), summing to 2.2 min.", "r²SCAN single point, 10 runs (spin-polarised): from 7 s (15 atoms, 100 k-points, light settings) to 47 s (60 atoms, 60 k-points, light settings) on 16 vCPUs, summing to 3.1 min.", "r²SCAN relaxation (15 atoms, 144 k-points, spin-polarised, 4 steps): 14 s on 16 vCPUs (Intel Xeon).", "r²SCAN single point with band energies, 2 runs (15 atoms, 486 k-points, spin-polarised): 9 s (bands at 18 k-points) and 60 s (bands at 117 k-points) on 16 vCPUs.", "Together these used 81 vCPU-minutes."]}}